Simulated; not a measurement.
{"formula": "NaRuO2", "space_group": "C2/m", "property": "magnetic ground state among collinear orders", "method": {"name": "r²SCAN", "program": "dft", "known_error": "On oxides and halides that come out as metals without a U in our tests, it told rightly whether a magnet has a net moment or is an antiferromagnet in 25 of 44, and gave moments to 32 of 38 that have no magnetic order. Its competing phases and elements may have used one too. Put on one zero, their energies agreed within 0.13 meV per atom in nine of ten, but about one magnetic run in fifty ended in another state."}, "notes": ["The moments are spins alone, and a site's is that within a sphere whose radius is about 0.4 of its atom's shortest bond. That holds only a third to three quarters of a 4d or 5d ion's spin.", "Without a U, r²SCAN can turn an insulating oxide or halide with moments into a metal.", "r²SCAN can give a metal moments that are too large, or that the real one lacks, and can choose the wrong order."], "caution": "Some of these results are doubtful; see the notes after them.", "values": {"magnetic_order": "ferromagnetic", "kind_of_order_is_decided_in_this_method": false, "net_moment_μB_per_formula_unit": 1.0, "magnetisation_T": 0.27, "site_moments_μB": {"Ru": 0.65, "O": 0.08}, "spin_polarisation_at_fermi_level_percent": -100, "whole_band_gap_of_the_insulating_spin_eV": 2.0, "list_of_orders_from_another_structure_or_filling": [{"order": "parallel spins", "energy_meV_per_magnetic_atom": 0}, {"order": "spins opposed in none of the Ru–Ru pairs at 3.07 Å, none at 5.32 Å and all at 5.56 Å", "energy_meV_per_magnetic_atom": 0.5}, {"order": "spins opposed in 1/3 of the Ru–Ru pairs at 3.07 Å, 2/3 at 5.32 Å and 1/6 at 5.56 Å", "energy_meV_per_magnetic_atom": 40}, {"order": "spins opposed in 2/3 of the Ru–Ru pairs at 3.07 Å, 2/3 at 5.32 Å and 1/3 at 5.56 Å", "energy_meV_per_magnetic_atom": 60}]}, "structure": {"cell": {"a": 5.548, "b": 2.983, "c": 5.48, "beta": 108.26}, "sites": [["Na", "2a", 0, 0, 0], ["Ru", "2d", 0, 0.5, 0.5], ["O", "4i", 0.2377, 0, 0.7048]], "relaxed_in": "r²SCAN", "starting_structure": "a measured one from the Crystallography Open Database"}, "measured": ["Measurements find no magnetic order, down to 0.05 K, by neutron diffraction, on a powder (Ortiz et al., Nature Physics, 2023)."], "ground_state": {"method": "r²SCAN", "program": "dft", "energy_above_hull_meV_per_atom": 62}, "notes_on_the_results": {"notes": ["By their coarse meshes of k-points, the list's energies can be several meV off.", "The runs in the list of orders had another structure, spin state or filling of the orbitals than the ground state, so their energies don't measure the coupling of its spins.", "The polarisation is averaged over about 0.1 eV, and is negative since it favours the minority spin.", "The crystal's relaxation began in space group R-3m with 4 atoms in the primitive cell, and didn't keep that symmetry.", "The magnetic order is undecided, since an order that lay near or below parallel spins in rougher runs has no final run on this structure. The values are for the lowest that has one.", "This is the lowest state found from eight collinear starts. The list's distances and energies, per Ru, are from rougher runs with fewer k-points, on the structure to which parallel spins first relaxed. With the two compared states relaxed and with the full k-points, the best other state of short period lies 29 meV per Ru higher. An order that turns over less often, as with two layers up and two down, lies closer to parallel spins, at +23 meV per Ru with the full k-points, but isn't counted as the best other state. The list leaves out further states, from +60 up.", "Parallel spins gain 42 meV per Ru by a distortion that changes the crystal's symmetry, to which an opposed order led.", "Another order, which lay 0.5 meV per Ru above parallel spins in the rougher runs, has no final run on this state's structure. So their lead may be smaller.", "It is a half-metal, with its gap in the majority spin.", "The ground state leaves out spin–orbit coupling, which is strong on Ru, and can change or remove the moments, and with them the order and any gap."]}}